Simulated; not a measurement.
{"formula": "TaSe2", "space_group": "Fmm2", "property": "altermagnetism and spin splitting", "method": {"name": "r²SCAN+rVV10", "program": "dft", "known_error": "Its classing of a given order agreed with a second analysis for all 137 antiferromagnets in our tests, so it is as sure as the calculated order and structure."}, "notes": ["These values belong to the calculated collinear order, which may well not be the real one, and another order would have others.", "The values leave out spin–orbit coupling.", "The remaining notes are on the crystal's structure and ground state.", "The magnetic orders were compared without spin–orbit coupling, which is strong on Ta, and can change which is lowest.", "r²SCAN+rVV10 can choose the wrong magnetic order, or give one to a crystal that really has none."], "caution": "The crystal's structure or ground state is in some doubt; see the notes after the results.", "values": {"is_altermagnet": false, "largest_spin_moment_within_a_sphere_μB": 0.4}, "structure": {"cell": {"a": 3.463, "b": 13.163, "c": 5.955}, "sites": [["Ta", "4a", 0, 0, 0], ["Se", "8c", 0, 0.1266, 0.3329]], "relaxed_in": "r²SCAN+rVV10", "starting_structure": "a calculated one from the Open Quantum Materials Database"}, "ground_state": {"method": "r²SCAN+rVV10", "program": "dft", "energy_above_hull_meV_per_atom": 0, "magnetic_order": "antiferromagnetic"}, "notes_on_the_results": {"notes": ["In the calculated order, spins are parallel out to 3.46 Å, and opposed in all of the Ta–Ta pairs at 5.96 Å and in all at 6.81 Å. The real crystal's pattern can be another.", "It isn't an altermagnet, since a translation takes one spin's atoms to the other's, which makes the two spins' bands the same at every k-point. None of the orders that were searched is one.", "The remaining notes are on the crystal's structure and ground state.", "The crystal's relaxation moved far from the starting structure.", "The crystal's relaxation began in space group Cmm2 with 6 atoms in the primitive cell, and ended within 0.03 Å of the higher symmetry of space group Fmm2.", "Calculated moments can open a gap as narrow as this crystal's in one that is really a metal, as r²SCAN's do in TaSe₂, though a real gap may also be wider."]}}